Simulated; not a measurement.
{"material": "Fm-3m Co₂MnSi(211) on Fddd TiSi₂(001)", "family": "joints between two conductors", "design": {"substrate": "TiSi2", "film": "Co2MnSi", "fit": 1}, "method": "One abrupt interface between two stoichiometric slabs in vacuum, at 0 K, with the film strained to the substrate. Indices are on the axes of each space group's standard setting. Each crystal was relaxed beforehand in r²SCAN+rVV10 in VASP. The learned potential PET-MAD ranked its faces and endings, and with D3 chose the arrangement, and but for magnetic metals and some other magnets set the film's thinning and inner displacements and each slab's far face, which DFT holds as they are. r²SCAN+rVV10 in our DFT code (PAW, 480 eV, dipole correction) relaxed up to 6 Å on each side of the interface, and the same atoms of each slab alone, for up to three pairs of endings. The values are those of the pair with the highest work of separation less the cost of its two cuts, which is the potential's less what the bare slabs gain in DFT.", "check_against_measurements": {"summary": "The works were compared with published values for 30 pairs. The 6 pairs of solid elements, whose values rest on estimated surface energies, were 0.27 J/m² off (root mean square), but the 24 of a metal on a carbide, nitride or boride, mostly measured as liquid drops and then raised by 28% (the median by which the solid metals' calculated surface energies exceed their liquids' measured surface tensions), were 1.3 J/m² too high on average, and their differences hardly beat predicting none (1.15 against 1.26 J/m²). The work functions of 41 faces, nearly all of elements, were 0.31 eV off, and 0.11 eV too low on average. Works between other compounds, and the distance, are unchecked. About a fifth of the library was added after this comparison: most of its magnets, ordered alloys and semimetals, every crystal of over 24 atoms, and those with Pr, Nd or a noble gas.", "properties": {"work of separation": {"bar": "missed, with an error in a change of 1.18 J/m², against a bar of 0.45 and 1.44 for predicting no change", "least_change_taken_as_resolved": "1.45 J/m²"}, "contact potential": {"bar": "missed, with an error in a change of 0.41 eV, against a bar of 0.30 and 0.82 for predicting no change", "least_change_taken_as_resolved": "0.45 eV"}}}, "warnings": ["Nothing tests how far the two crystals would react in time, or whether this interface could be grown. Other faces, endings or oxygen contents can give very different values."], "substrate": {"formula": "TiSi2", "space_group": "Fddd", "lattice_lengths_A": [4.777, 8.226, 8.508], "face": "(001)", "cells_in_the_ending": 1, "outer_planes_before_relaxing": "TiSi₂, TiSi₂ at 2.1 Å", "on_the_relaxed_bare_face": "each element's outermost atom lies at a depth of 0.0 Å for Ti and 0.0 Å for Si", "bare_work_function_eV": 3.67}, "film": {"formula": "Co2MnSi", "space_group": "Fm-3m", "lattice_lengths_A": [5.573, 5.573, 5.573], "face": "(211)", "cells_in_the_ending": 1, "outer_planes_before_relaxing": "Co₂MnSi, Co₂MnSi at 1.1 Å, Co₂MnSi at 2.3 Å", "on_the_relaxed_bare_face": "each element's outermost atom lies at a depth of 0.0 Å for Mn, 0.0 Å for Co and 0.2 Å for Si", "note": "The lattice lengths are the unstrained crystal's, and the bare levels the strained film's.", "bare_work_function_eV": 4.33}, "fit": "2 cells of Co₂MnSi(211) on 4 of TiSi₂(001), with [01-1] along [010], in 78.6 Å² and 160 atoms; the film is strained by +4.4% and −1.0% in the plane and −1.8% along its normal", "values": {"work_of_separation_J_per_m2": 4.39, "shortest_distance_across_A": 2.24, "contact_potential_eV": 0.67}, "standard_errors": {}, "definitions": {"work_of_separation_J_per_m2": "The energy to part the interface into two relaxed slabs, with the film still strained.", "shortest_distance_across_A": "The shortest distance between an atom of the substrate and one of the film.", "contact_potential_eV": "The film's work function less the substrate's, on the bare faces that join."}, "search": ["the learned potential PET-MAD, with D3's dispersion, relaxed 32 placings, and has a work of separation of 4.78 J/m² for this one", "TiSi₂ ends, before relaxing and in one cell of its face, in TiSi₂, TiSi₂ at 2.1 Å", "Co₂MnSi ends, before relaxing and in one cell of its face, in Co₂MnSi, Co₂MnSi at 1.1 Å, Co₂MnSi at 2.3 Å", "the potential has no spin, and was given Ni in place of Co", "in the search, ferromagnetic Co₂MnSi kept its bulk's structure throughout"], "other_endings": [], "bonding": "shortest distance across 2.24 Å (Co–Si, the film's atom first); contacts within 1.17 times their covalent radii and 0.7 Å of both atoms' shortest: Co–Si 10.2 per nm² at 2.24–2.32 Å, Mn–Si 5.1 per nm² at 2.35–2.39 Å, Si–Si 5.1 per nm² at 2.44–2.48 Å, Co–Ti 15.3 per nm² at 2.69–3.28 Å, Mn–Ti 7.6 per nm² at 2.74–3.25 Å, Si–Ti 6.4 per nm² at 2.76–3.00 Å", "structure": {"cell_A": [[7.114, 4.131, 0.0], [-4.798, 8.262, 0.0], [0.0, 0.0, 38.4]], "symbols": "Ti Si Si Ti Si Si Ti Si Si Ti Si Si Ti Si Si Ti Si Si Ti Si Si Ti Si Si Ti Si Si Ti Si Si Ti Si Si Ti Si Si Ti Si Si Ti Si Si Ti Si Si Ti Si Si Ti Si Si Ti Si Si Ti Si Si Ti Si Si Ti Si Si Ti Si Si Ti Si Si Ti Si Si Co Co Mn Si Co Co Mn Si Co Co Mn Si Co Co Mn Si Co Co Mn Si Co Co Mn Si Co Co Mn Si Co Co Mn Si Co Co Mn Si Co Co Mn Si Co Co Mn Si Co Co Mn Si Co Co Mn Si Co Co Mn Si Co Co Mn Si Co Co Mn Si Co Co Mn Si Co Co Mn Si Co Co Mn Si Co Co Mn Si Co Co Mn Si Co Co Mn Si", "substrate_atoms": 72, "positions_from_the_learned_potential_A": [[2.35, 4.13, 7.47], [-0.02, 5.62, 7.49], [2.33, 6.77, 7.49], [-0.02, 4.13, 9.57], [-0.06, 6.88, 9.6], [2.38, 5.51, 9.6], [1.16, 6.2, 11.7], [3.55, 7.6, 11.7], [-1.24, 4.79, 11.7], [3.54, 6.19, 13.81], [1.13, 4.8, 13.79], [1.19, 7.6, 13.79], [2.35, 4.12, 15.87], [0.03, 5.51, 15.91], [2.29, 6.91, 15.93], [2.38, 8.21, 18.23], [-0.22, 6.87, 17.96], [2.54, 5.52, 17.94], [4.71, 8.26, 7.47], [2.34, 9.75, 7.49], [-2.42, 6.77, 7.49], [2.34, 8.26, 9.57], [2.29, 11.01, 9.6], [-2.38, 5.51, 9.6], [3.51, 10.33, 11.7], [-1.2, 7.6, 11.7], [1.12, 8.92, 11.7], [-1.22, 6.2, 13.81], [3.49, 8.93, 13.81], [-3.58, 7.6, 13.8], [-2.39, 4.14, 15.9], [2.41, 9.63, 15.95], [-2.47, 6.95, 15.91], [-2.44, 8.32, 18.24], [2.16, 10.88, 18.06], [-2.33, 5.66, 17.95], [-0.05, 8.26, 7.47], [2.38, 1.49, 7.49], [-0.07, 10.9, 7.49], [-2.42, 8.26, 9.57], [2.33, 2.75, 9.6], [-0.02, 9.64, 9.6], [3.56, 2.07, 11.7], [5.95, 3.47, 11.7], [-3.64, 8.92, 11.7], [1.14, 10.33, 13.82], [-1.28, 8.93, 13.8], [3.59, 3.46, 13.8], [-0.04, 8.27, 15.88], [-2.39, 9.64, 15.94], [4.7, 2.75, 15.94], [4.76, 4.06, 18.21], [2.27, 2.72, 17.99], [0.04, 9.67, 18.01], [7.11, 4.13, 7.47], [4.74, 5.62, 7.49], [-0.02, 2.64, 7.49], [4.73, 4.13, 9.57], [4.69, 6.88, 9.6], [0.02, 1.38, 9.6], [5.91, 6.2, 11.7], [1.19, 3.47, 11.7], [3.52, 4.79, 11.7], [1.18, 2.07, 13.82], [5.9, 4.79, 13.8], [-1.18, 3.46, 13.8], [-4.79, 8.26, 15.91], [4.78, 5.44, 15.9], [-0.08, 2.76, 15.93], [-0.06, 4.18, 18.13], [4.66, 6.75, 17.92], [0.14, 1.5, 18.02], [-0.84, 9.65, 30.93], [1.56, 5.52, 30.93], [0.36, 7.59, 30.93], [-0.8, 1.39, 30.93], [4.14, 5.18, 29.82], [1.74, 9.31, 29.82], [5.34, 3.11, 29.82], [2.94, 7.24, 29.82], [0.76, 6.9, 28.7], [-0.4, 0.7, 28.7], [1.96, 4.83, 28.7], [-0.44, 8.96, 28.7], [0.94, 10.68, 27.58], [3.34, 6.55, 27.58], [2.14, 8.62, 27.58], [4.54, 4.49, 27.58], [2.36, 4.14, 26.47], [-0.04, 8.28, 26.47], [3.56, 2.08, 26.47], [1.16, 6.21, 26.47], [2.54, 7.93, 25.35], [4.94, 3.8, 25.35], [3.74, 5.87, 25.35], [1.34, 10.0, 25.35], [-0.84, 9.65, 24.23], [1.56, 5.52, 24.23], [0.36, 7.59, 24.23], [2.76, 3.46, 24.23], [4.14, 5.18, 23.12], [1.74, 9.31, 23.12], [5.34, 3.11, 23.12], [2.94, 7.24, 23.12], [0.76, 6.9, 22.0], [3.16, 2.77, 22.0], [1.96, 4.83, 22.0], [-0.44, 8.96, 22.0], [0.94, 10.68, 20.89], [3.34, 6.55, 20.89], [2.14, 8.62, 20.89], [4.54, 4.49, 20.89], [2.36, 4.14, 19.77], [-0.04, 8.28, 19.77], [3.56, 2.08, 19.77], [1.16, 6.21, 19.77], [-4.4, 7.59, 30.93], [-2.0, 3.46, 30.93], [-3.2, 5.52, 30.93], [2.76, 3.46, 30.93], [0.58, 3.11, 29.82], [-1.82, 7.24, 29.82], [1.78, 1.05, 29.82], [-0.62, 5.18, 29.82], [-2.8, 4.83, 28.7], [3.16, 2.77, 28.7], [-1.6, 2.77, 28.7], [-4.0, 6.9, 28.7], [-2.62, 8.62, 27.58], [-0.22, 4.49, 27.58], [-1.42, 6.55, 27.58], [0.98, 2.42, 27.58], [-1.2, 2.08, 26.47], [-3.6, 6.21, 26.47], [0.0, 0.01, 26.47], [-2.4, 4.14, 26.47], [-1.02, 5.87, 25.35], [1.38, 1.73, 25.35], [0.18, 3.8, 25.35], [-2.22, 7.93, 25.35], [-4.4, 7.59, 24.23], [-2.0, 3.46, 24.23], [-3.2, 5.52, 24.23], [-0.8, 1.39, 24.23], [0.58, 3.11, 23.12], [-1.82, 7.24, 23.12], [1.78, 1.05, 23.12], [-0.62, 5.18, 23.12], [-2.8, 4.83, 22.0], [-0.4, 0.7, 22.0], [-1.6, 2.77, 22.0], [-4.0, 6.9, 22.0], [-2.62, 8.62, 20.89], [-0.22, 4.49, 20.89], [-1.42, 6.55, 20.89], [0.98, 2.42, 20.89], [-1.2, 2.08, 19.77], [-3.6, 6.21, 19.77], [0.0, 0.01, 19.77], [-2.4, 4.14, 19.77]], "relaxed_positions_A": [[2.35, 4.13, 7.47], [-0.02, 5.62, 7.49], [2.33, 6.77, 7.49], [-0.02, 4.13, 9.57], [-0.06, 6.88, 9.6], [2.38, 5.51, 9.6], [1.16, 6.2, 11.7], [3.55, 7.6, 11.7], [-1.24, 4.79, 11.7], [3.53, 6.19, 13.83], [1.13, 4.8, 13.8], [1.18, 7.59, 13.81], [2.37, 4.13, 15.88], [0.05, 5.51, 15.97], [2.26, 6.87, 15.96], [2.38, 8.21, 18.21], [-0.17, 6.87, 18.05], [2.51, 5.51, 18.05], [4.71, 8.26, 7.47], [2.34, 9.75, 7.49], [-2.42, 6.77, 7.49], [2.34, 8.26, 9.57], [2.29, 11.01, 9.6], [-2.38, 5.51, 9.6], [3.51, 10.33, 11.7], [-1.2, 7.6, 11.7], [1.12, 8.92, 11.7], [-1.22, 6.2, 13.84], [3.5, 8.94, 13.83], [-3.59, 7.59, 13.83], [-2.4, 4.12, 15.95], [2.37, 9.62, 15.98], [-2.46, 6.92, 15.97], [-2.42, 8.27, 18.25], [2.19, 10.87, 18.09], [-2.31, 5.59, 18.04], [-0.05, 8.26, 7.47], [2.38, 1.49, 7.49], [-0.07, 10.9, 7.49], [-2.42, 8.26, 9.57], [2.33, 2.75, 9.6], [-0.02, 9.64, 9.6], [3.56, 2.07, 11.7], [5.95, 3.47, 11.7], [-3.64, 8.92, 11.7], [1.14, 10.33, 13.83], [-1.27, 8.94, 13.81], [3.58, 3.45, 13.81], [-0.05, 8.25, 15.9], [-2.38, 9.64, 15.96], [4.69, 2.73, 15.97], [4.75, 4.1, 18.22], [2.26, 2.78, 18.02], [0.05, 9.63, 18.07], [7.11, 4.13, 7.47], [4.74, 5.62, 7.49], [-0.02, 2.64, 7.49], [4.73, 4.13, 9.57], [4.69, 6.88, 9.6], [0.02, 1.38, 9.6], [5.91, 6.2, 11.7], [1.19, 3.47, 11.7], [3.52, 4.79, 11.7], [1.18, 2.07, 13.83], [5.91, 4.8, 13.83], [-1.19, 3.46, 13.82], [-4.8, 8.25, 15.95], [4.77, 5.48, 15.96], [-0.06, 2.78, 15.96], [-0.03, 4.16, 18.25], [4.62, 6.79, 18.05], [0.1, 1.52, 18.02], [-0.86, 9.7, 31.03], [1.53, 5.57, 31.03], [0.34, 7.64, 31.03], [-0.82, 1.44, 31.03], [4.11, 5.23, 29.91], [1.71, 9.36, 29.91], [5.31, 3.16, 29.91], [2.91, 7.29, 29.91], [0.73, 6.95, 28.79], [-0.42, 0.75, 28.79], [1.93, 4.88, 28.79], [-0.46, 9.01, 28.79], [0.91, 10.74, 27.68], [3.31, 6.6, 27.68], [2.11, 8.67, 27.68], [4.51, 4.54, 27.68], [2.33, 4.19, 26.56], [-0.06, 8.33, 26.56], [3.53, 2.13, 26.56], [1.13, 6.26, 26.56], [2.51, 7.98, 25.44], [4.91, 3.85, 25.44], [3.71, 5.92, 25.44], [1.31, 10.05, 25.44], [-0.86, 9.69, 24.3], [1.55, 5.55, 24.34], [0.34, 7.62, 24.32], [2.74, 3.48, 24.33], [4.13, 5.2, 23.18], [1.74, 9.3, 23.18], [5.34, 3.12, 23.16], [2.94, 7.25, 23.19], [0.75, 6.9, 22.09], [3.16, 2.77, 22.09], [1.97, 4.84, 22.11], [-0.44, 8.97, 22.07], [0.95, 10.67, 20.83], [3.37, 6.5, 20.82], [2.16, 8.57, 20.92], [4.56, 4.46, 20.96], [2.33, 4.16, 19.88], [-0.01, 8.26, 19.87], [3.51, 2.07, 19.88], [1.15, 6.18, 19.99], [-4.42, 7.64, 31.03], [-2.02, 3.51, 31.03], [-3.22, 5.57, 31.03], [2.73, 3.51, 31.03], [0.56, 3.16, 29.91], [-1.84, 7.29, 29.91], [1.76, 1.1, 29.91], [-0.64, 5.23, 29.91], [-2.82, 4.88, 28.79], [3.13, 2.82, 28.79], [-1.62, 2.82, 28.79], [-4.02, 6.95, 28.79], [-2.64, 8.67, 27.68], [-0.24, 4.54, 27.68], [-1.44, 6.6, 27.68], [0.96, 2.47, 27.68], [-1.22, 2.13, 26.56], [-3.62, 6.26, 26.56], [-0.02, 0.06, 26.56], [-2.42, 4.19, 26.56], [-1.04, 5.92, 25.44], [1.36, 1.78, 25.44], [0.16, 3.85, 25.44], [-2.24, 7.98, 25.44], [-4.41, 7.62, 24.3], [-2.01, 3.48, 24.33], [-3.21, 5.56, 24.33], [-0.81, 1.42, 24.33], [0.57, 3.13, 23.19], [-1.81, 7.23, 23.17], [1.78, 1.05, 23.19], [-0.62, 5.19, 23.19], [-2.79, 4.85, 22.1], [-0.39, 0.7, 22.09], [-1.6, 2.75, 22.09], [-3.99, 6.89, 22.06], [-2.6, 8.6, 20.92], [-0.16, 4.41, 20.93], [-1.39, 6.5, 20.78], [1.01, 2.4, 20.95], [-1.18, 2.13, 19.8], [-3.6, 6.16, 19.8], [0.04, 0.04, 19.89], [-2.36, 4.13, 20.04]], "largest_force_eV_per_A": 0.079}, "run_times": ["structure search with the learned potential PET-MAD and D3 (160 atoms): 201 s on 16 vCPUs (AMD EPYC).", "r²SCAN+rVV10 relaxation of a slab in our DFT code (160 atoms): 3,795 s on 16 vCPUs (AMD EPYC).", "r²SCAN+rVV10 relaxation of a slab in our DFT code, 3 runs (72 to 160 atoms): 27 to 1,418 s each on 16 vCPUs (AMD EPYC, Intel Xeon).", "r²SCAN+rVV10 single point of a slab in our DFT code (160 atoms): 1,017 s on 60 vCPUs (AMD EPYC).", "r²SCAN+rVV10 single point of a slab in our DFT code, 2 runs (72 to 88 atoms): 17 to 308 s each on 16 vCPUs (AMD EPYC)."]}